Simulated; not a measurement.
{"material": "amorphous SiO₂/largely crystalline HfO₂ with an oxide layer of 50% Be and 50% Sn", "family": "dipole layers between amorphous silica and largely crystalline hafnia", "design": {"dopant": "Sn", "codopant": "Be", "share": 50}, "added_cations_1e14_per_cm2": {"Be": 3.63, "Sn": 3.63}, "method": "Learned potentials made this structure. NEP89 quenched the two films, and PET-MAD relaxed them, and then, with every mass set to 25 u, melted the middle of the stack at 5000 K, held it at 3200 K for 4.5 ps, cooled it to 1400 K in 9 ps and then to 100 K, and relaxed it. r²SCAN at 500 eV (PAW, Γ point, dipole correction) then relaxed it for up to 12 steps, towards 0.12 eV/Å. Atoms tagged 0 stayed where the potentials put them, and those tagged 2 moved as one body. The undoped stacks' and crystalline oxides' values were calculated beforehand in the DFT code, with the same PAW files. A threshold shift is the vacuum step of a blank, which is the same stack with a layer of HfO₂, less this stack's.", "check_against_measurements": "This method missed its check: for six elements, differences between mean shifts were 0.32 V off, where 0.25 was allowed and predicting no change gives 0.44. That supports a large change's direction, and not its size. The other quantities are unchecked. No measured shift was compared for Be. No measured shift was compared for Sn.", "limits": "There is no silicon channel, gate metal or fixed charge, and the layer was put at the interface by hand. The potentials have no explicit long-range electrostatics. PET-MAD's energies favour large dipoles more than r²SCAN's do, so it probably exaggerates differences between layers. The slab's free faces can set its gap. The melt's height is fixed by an assumed volume for each oxide, which the added thickness mostly repeats.", "note": "This is one small glass. Its step scatters from glass to glass by 0.6 to 1.2 V, depending on the layer, so only the mean of many is a prediction. A state's shares are as the DFT code divides it among the atoms, and another division would give other shares.", "zero_of_the_shifts": "The blank only adds HfO₂ to HfO₂, which should shift nothing, yet its vacuum step lies 0.26 ± 0.05 V from that of the stack with no layer, for an unknown cause. So the zero of these shifts is unsure by about that much, and those from the blank were mostly more negative than the measured ones.", "threshold_shift_of_all_cells_V": {"mean": -0.002, "standard_error": 0.074, "cells": 120, "mean_from_the_stack_with_no_layer": 0.257}, "r2SCAN": {"vacuum_step_hafnia_less_silica_eV": -1.873, "slab_gap_eV": 3.37, "highest_filled_state_shares": {"O": 0.94, "Si": 0.04, "Hf": 0.01, "Sn": 0.0, "Be": 0.01}, "lowest_empty_state_shares": {"O": 0.56, "Si": 0.02, "Hf": 0.07, "Sn": 0.32, "Be": 0.02}, "threshold_shift_V": 0.857, "largest_force_left_eV_per_angstrom": 0.103, "dopants": {"Be": {"effective_coordination_number": 2.89, "oxygen_bond_angstrom": 1.54, "share_of_its_oxygens_on_Si": 0.5, "share_of_its_oxygens_on_Hf": 0.42}, "Sn": {"effective_coordination_number": 4.92, "oxygen_bond_angstrom": 2.022, "share_of_its_oxygens_on_Si": 0.41, "share_of_its_oxygens_on_Hf": 0.59}}, "Si_O_Si_bridges": 37, "oxygens_on_one_Si": 22, "O_O_bonds": 0}, "structure_from_the_learned_potentials": {"cell_angstrom": [10.5, 10.5, 29.0], "elements": "O Si O O O Si Si Si Si O O Si O O O O Si O O O O O O Si O Si O O O O O Si O O O O Si O O Si O O Si O Si Si O O O Si Si Si Si O Si Si O Si O O O Si Si O O O O O O O O O O Hf O O O Hf Hf Hf O O O Hf O O O O Hf Hf Hf Hf O Hf Hf O O O O O Hf Hf O O O Hf Hf Hf O O O O O O O Hf O O O O O O O Hf O O Hf Hf Hf O O Hf O O O O Hf O O O O O O Hf O Sn O Sn Sn Be Sn O O O O O O O Be Be O O Be O", "tags": "10011101111111000001100011010111011110101011100001010001110100000111000122221112212121111111212211222121222122221112111221121212211122112211221211111111111111111111", "positions_angstrom": [[8.958, 8.671, 16.115], [4.524, 10.298, 6.136], [1.972, 4.996, 6.682], [4.642, 4.314, 15.438], [3.574, 7.531, 11.032], [6.233, 4.341, 15.793], [3.104, 3.962, 7.253], [3.063, 4.224, 15.774], [5.622, 9.513, 11.526], [0.989, 8.172, 10.725], [4.309, 6.786, 13.496], [2.134, 7.551, 11.673], [3.331, 0.172, 10.008], [7.434, 2.492, 10.461], [4.598, 0.019, 7.774], [3.506, 0.895, 5.473], [0.924, 6.164, 7.148], [7.426, 4.479, 6.53], [9.435, 8.549, 8.846], [8.078, 6.778, 12.926], [8.869, 1.308, 12.456], [1.912, 10.171, 7.078], [0.801, 6.593, 8.717], [9.848, 1.529, 6.481], [2.01, 8.386, 13.111], [9.156, 5.893, 12.127], [3.828, 8.836, 5.912], [6.505, 8.297, 12.133], [4.62, 3.964, 6.585], [2.927, 4.792, 17.289], [1.139, 3.532, 12.932], [10.404, 7.529, 9.699], [3.237, 8.404, 8.431], [7.954, 0.264, 14.81], [6.913, 2.918, 15.448], [1.985, 2.411, 9.978], [9.043, 2.093, 18.305], [7.57, 10.186, 7.73], [9.923, 2.752, 10.301], [2.565, 8.672, 6.956], [9.447, 6.748, 10.76], [9.697, 3.078, 6.887], [9.142, 0.228, 13.644], [6.541, 0.353, 11.662], [1.345, 5.054, 13.3], [2.15, 1.126, 6.356], [9.974, 0.565, 7.794], [9.91, 5.659, 6.764], [6.497, 2.114, 7.117], [4.684, 4.216, 9.647], [7.138, 0.727, 6.546], [7.859, 1.092, 11.135], [8.919, 4.444, 7.235], [8.658, 4.427, 8.854], [4.135, 9.626, 9.059], [8.596, 3.618, 10.239], [5.422, 9.21, 9.94], [3.358, 1.744, 10.454], [6.092, 4.233, 8.732], [3.17, 1.738, 12.091], [2.488, 2.455, 7.252], [8.942, 10.105, 8.612], [6.124, 3.7, 7.188], [1.508, 7.546, 6.474], [8.492, 1.073, 5.701], [8.514, 4.535, 11.581], [8.662, 0.122, 10.118], [2.154, 5.93, 12.146], [3.309, 4.565, 8.718], [6.03, 0.002, 5.6], [0.724, 1.404, 5.624], [4.738, 5.097, 10.97], [3.441, 2.712, 21.709], [5.191, 3.829, 21.99], [10.444, 5.239, 21.508], [5.184, 5.2, 23.459], [1.742, 3.934, 19.771], [6.914, 0.46, 19.527], [6.951, 5.257, 19.168], [6.944, 1.246, 23.1], [6.941, 10.489, 21.518], [9.492, 0.709, 17.508], [1.69, 10.45, 23.472], [6.863, 1.166, 16.249], [6.938, 7.963, 21.701], [5.269, 9.436, 19.837], [1.786, 9.262, 19.866], [4.35, 9.722, 12.46], [2.038, 8.105, 18.202], [3.593, 0.492, 19.538], [10.347, 4.965, 19.305], [0.814, 2.198, 11.516], [3.429, 5.24, 21.508], [2.62, 0.012, 12.94], [8.694, 3.828, 21.993], [8.688, 5.203, 23.46], [1.555, 1.308, 19.824], [5.137, 4.547, 19.736], [8.696, 10.45, 23.47], [5.191, 10.451, 23.473], [5.188, 9.081, 22.0], [3.309, 5.263, 19.178], [3.438, 10.488, 21.516], [6.555, 4.711, 17.344], [10.443, 2.713, 21.711], [3.434, 6.491, 23.094], [1.691, 3.83, 21.997], [0.085, 0.001, 19.384], [10.443, 10.49, 21.512], [10.437, 7.964, 21.704], [5.195, 2.393, 23.52], [1.683, 7.643, 23.523], [0.016, 8.776, 18.133], [2.532, 2.716, 15.52], [1.526, 8.13, 16.122], [3.442, 1.244, 23.1], [8.536, 4.175, 19.908], [6.59, 8.459, 15.066], [10.378, 5.769, 13.186], [1.694, 2.393, 23.527], [5.189, 7.64, 23.522], [6.694, 7.229, 18.597], [5.294, 1.488, 19.745], [6.936, 6.493, 23.089], [7.419, 2.082, 18.022], [6.934, 5.239, 21.504], [5.204, 8.455, 17.912], [8.689, 9.081, 21.996], [10.443, 1.242, 23.1], [10.097, 3.3, 18.087], [2.168, 5.234, 14.726], [8.499, 8.197, 18.113], [6.945, 2.714, 21.706], [8.684, 7.643, 23.521], [5.008, 0.909, 16.176], [3.198, 2.089, 18.223], [1.687, 9.081, 21.997], [3.436, 7.964, 21.71], [1.374, 6.368, 18.974], [3.818, 7.188, 18.865], [1.688, 5.201, 23.47], [8.692, 2.394, 23.527], [8.642, 9.31, 19.809], [10.437, 6.495, 23.094], [8.865, 9.19, 13.231], [3.096, 7.959, 14.804], [2.858, 10.156, 14.905], [3.075, 1.044, 16.452], [0.149, 9.759, 16.165], [8.004, 8.251, 12.443], [6.231, 6.968, 13.9], [4.612, 2.596, 9.96], [8.972, 1.404, 19.797], [0.915, 0.31, 12.009], [3.59, 9.75, 17.903], [9.058, 6.316, 18.559], [1.404, 0.285, 17.274], [0.021, 0.35, 14.492], [4.018, 6.207, 11.71], [7.944, 9.094, 14.983], [6.871, 9.826, 17.743], [6.91, 5.418, 14.823], [1.96, 2.543, 19.036], [4.275, 7.657, 16.314]]}, "structure_after_r2SCAN": {"cell_angstrom": [10.5, 10.5, 29.0], "elements": "O Si O O O Si Si Si Si O O Si O O O O Si O O O O O O Si O Si O O O O O Si O O O O Si O O Si O O Si O Si Si O O O Si Si Si Si O Si Si O Si O O O Si Si O O O O O O O O O O Hf O O O Hf Hf Hf O O O Hf O O O O Hf Hf Hf Hf O Hf Hf O O O O O Hf Hf O O O Hf Hf Hf O O O O O O O Hf O O O O O O O Hf O O Hf Hf Hf O O Hf O O O O Hf O O O O O O Hf O Sn O Sn Sn Be Sn O O O O O O O Be Be O O Be O", "tags": "10011101111111000001100011010111011110101011100001010001110100000111000122221112212121111111212211222121222122221112111221121212211122112211221211111111111111111111", "positions_angstrom": [[9.095, 8.379, 15.882], [4.524, 10.298, 6.136], [1.972, 4.996, 6.682], [4.651, 4.079, 15.179], [3.541, 7.411, 10.924], [6.224, 4.075, 15.594], [3.104, 3.962, 7.253], [3.074, 3.989, 15.531], [5.606, 9.473, 11.531], [1.007, 8.154, 10.667], [4.382, 6.639, 13.273], [2.102, 7.359, 11.548], [3.326, 0.169, 10.012], [7.394, 2.472, 10.498], [4.598, 0.019, 7.774], [3.506, 0.895, 5.473], [0.924, 6.164, 7.148], [7.426, 4.479, 6.53], [9.435, 8.549, 8.846], [7.974, 6.601, 12.784], [8.909, 1.215, 12.392], [1.912, 10.171, 7.078], [0.801, 6.593, 8.717], [9.848, 1.529, 6.481], [1.988, 8.198, 12.993], [9.185, 5.795, 12.104], [3.828, 8.836, 5.912], [6.475, 8.232, 12.085], [4.62, 3.964, 6.585], [2.945, 4.513, 17.061], [0.95, 3.414, 12.818], [10.389, 7.521, 9.689], [3.237, 8.404, 8.431], [8.136, 0.027, 14.65], [6.891, 2.659, 15.177], [1.978, 2.413, 10.002], [9.072, 1.802, 18.062], [7.57, 10.186, 7.73], [9.85, 2.514, 10.034], [2.565, 8.672, 6.956], [9.446, 6.739, 10.78], [9.697, 3.078, 6.887], [9.282, -0.001, 13.426], [6.497, 0.33, 11.725], [1.242, 4.926, 13.186], [2.15, 1.126, 6.356], [9.974, 0.565, 7.794], [9.91, 5.659, 6.764], [6.497, 2.114, 7.117], [4.693, 4.209, 9.641], [7.138, 0.727, 6.546], [7.803, 1.049, 11.135], [8.919, 4.444, 7.235], [8.658, 4.427, 8.854], [4.135, 9.626, 9.059], [8.613, 3.507, 10.16], [5.418, 9.206, 9.937], [3.339, 1.736, 10.498], [6.092, 4.233, 8.732], [3.137, 1.627, 12.127], [2.488, 2.455, 7.252], [8.942, 10.105, 8.612], [6.124, 3.7, 7.188], [1.508, 7.546, 6.474], [8.492, 1.073, 5.701], [8.765, 4.369, 11.529], [8.564, 0.067, 10.109], [1.912, 5.779, 11.961], [3.309, 4.565, 8.718], [6.03, 0.002, 5.6], [0.724, 1.404, 5.624], [4.868, 5.104, 10.94], [3.467, 2.418, 21.472], [5.217, 3.535, 21.754], [10.47, 4.945, 21.272], [5.21, 4.906, 23.222], [1.771, 3.633, 19.541], [6.957, 0.15, 19.285], [6.982, 4.971, 18.948], [6.97, 0.952, 22.863], [6.967, 10.195, 21.281], [9.561, 0.416, 17.292], [1.716, 10.156, 23.235], [6.889, 0.908, 15.978], [6.964, 7.669, 21.464], [5.31, 9.123, 19.586], [1.837, 8.982, 19.65], [4.296, 9.605, 12.428], [2.071, 7.801, 18.031], [3.639, 0.166, 19.301], [10.374, 4.672, 19.061], [0.667, 2.096, 11.383], [3.455, 4.946, 21.272], [2.514, -0.127, 12.814], [8.72, 3.534, 21.756], [8.713, 4.908, 23.223], [1.605, 1.018, 19.633], [5.17, 4.263, 19.533], [8.722, 10.156, 23.233], [5.217, 10.156, 23.236], [5.214, 8.786, 21.763], [3.348, 4.967, 18.946], [3.464, 10.194, 21.279], [6.52, 4.344, 17.169], [10.469, 2.419, 21.474], [3.46, 6.197, 22.857], [1.717, 3.536, 21.76], [0.127, -0.263, 19.159], [10.468, 10.196, 21.275], [10.463, 7.67, 21.467], [5.221, 2.099, 23.283], [1.709, 7.349, 23.287], [0.06, 8.496, 17.942], [2.542, 2.476, 15.294], [1.608, 7.852, 15.956], [3.468, 0.949, 22.863], [8.568, 3.884, 19.673], [6.694, 8.322, 14.99], [10.302, 5.702, 13.276], [1.72, 2.098, 23.29], [5.215, 7.346, 23.285], [6.736, 6.927, 18.327], [5.334, 1.168, 19.512], [6.962, 6.199, 22.852], [7.458, 1.77, 17.747], [6.96, 4.945, 21.268], [5.272, 8.168, 17.614], [8.715, 8.787, 21.759], [10.469, 0.947, 22.863], [10.117, 3.014, 17.843], [2.197, 5.035, 14.534], [8.546, 7.908, 17.869], [6.971, 2.42, 21.469], [8.71, 7.348, 23.284], [5.036, 0.616, 15.996], [3.253, 1.815, 18.03], [1.713, 8.787, 21.76], [3.462, 7.669, 21.473], [1.426, 6.076, 18.823], [3.877, 6.868, 18.537], [1.714, 4.907, 23.234], [8.718, 2.099, 23.29], [8.662, 9.009, 19.574], [10.463, 6.2, 22.857], [8.94, 9.003, 12.941], [3.134, 7.792, 14.603], [2.853, 9.932, 14.767], [3.108, 0.832, 16.254], [0.252, 9.488, 15.982], [7.986, 8.07, 12.238], [6.241, 6.817, 13.88], [4.584, 2.61, 10.019], [8.996, 1.122, 19.56], [0.836, 0.207, 11.823], [3.632, 9.408, 17.662], [9.097, 6.025, 18.323], [1.468, 0.024, 17.116], [0.178, 0.043, 14.279], [4.296, 6.299, 11.627], [8.066, 8.897, 14.838], [6.939, 9.531, 17.499], [6.931, 5.258, 14.778], [2.014, 2.247, 18.852], [4.459, 7.353, 15.943]]}, "run_times": ["melt and quench of 2 cells with the learned potential PET-MAD, 64 runs (164 atoms): 2,167 to 7,486 s each on 4 vCPUs (AMD EPYC, Intel Xeon).", "r²SCAN relaxation, 128 runs (164 atoms): 135 to 988 s each on 16 vCPUs (AMD EPYC, Intel Xeon).", "HSE06 single point, 4 runs (164 atoms): 730 to 1,393 s each on 16 vCPUs (AMD EPYC, Intel Xeon)."]}